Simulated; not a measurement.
{"formula": "SrGe(AsO4)2", "space_group": "C2/m", "property": "orbital make-up of the electronic states", "method": {"name": "r²SCAN, with Löwdin's projections of the states", "program": "our DFT code", "known_error": "In our tests on 61 crystals, our DFT code and VASP agreed within 0.05 eV on a centre and 1 point on a share nine times in ten, but another choice of orbitals often changes a share by 10 to 60% of itself, and typically moves a centre by 0.1 eV, or by 0.3 for an early metal's d and 0.7 for a metal's p."}, "notes": ["Our DFT code projects the states on free atoms' orbitals, made orthogonal by Löwdin's method, and our own script averages over energy, so counts and shares are approximate.", "A shell's centre is the mean energy of the middle 80% of its filled states, over all its element's atoms, and its marks are the means around their 10% and 90% points. Its count includes its share of the bonds, so a formally empty shell has one too.", "What a shell has below the lowest energy that is counted, as in the 2s bands of N, O and F, is left out, so its count can be short.", "Energies are from the valence-band top, and states are counted down to −12 eV, or −17 for Ge 4s and As 4s. A shell may have gaps between its marks, so its centre is a mean and needn't be a level. Weight in a distant band can pull a mark far out, and the centre too.", "The shares of the highest filled and the lowest empty state are means over any states that are degenerate with them. Those within 0.3 eV can differ, since a flatter band nearby can outweigh that state.", "The empty d shell of Sr is projected on for the shares, and not for the counts.", "The d shell of Sr is wide enough to take in part of the neighbours' states, so its weight in the filled states can be too high.", "The remaining notes are on the crystal's structure and ground state.", "The gap in r²SCAN is typically 20 to 30% too narrow, by our tests."], "caution": "Some of these results are doubtful; see the notes after them.", "structure": {"cell": {"a": 7.983, "b": 5.335, "c": 7.415, "beta": 93.96}, "sites": [["Sr", "2a", 0, 0, 0], ["Ge", "2c", 0, 0, 0.5], ["As", "4i", 0.3691, 0, 0.7053], ["O", "4i", 0.2308, 0, 0.5237], ["O", "4i", 0.3062, 0, 0.913], ["O", "8j", 0.006, 0.2411, 0.3112]], "relaxed_in": "r²SCAN", "starting_structure": "a calculated one, made by putting other elements into a structure from the Materials Project or the Crystallography Open Database and relaxing it with the learned potential PET-OMat"}, "values": {"filled_shells": {"Ge 4s": {"electrons_per_atom": 0.6, "centre_eV": -8.72, "lower_mark_eV": -10.5, "upper_mark_eV": -4.6}, "Ge 4p": {"electrons_per_atom": 1.0, "centre_eV": -5.7, "lower_mark_eV": -8.8, "upper_mark_eV": -2.8}, "As 4s": {"electrons_per_atom": 0.5, "centre_eV": -8.66, "lower_mark_eV": -10.2, "upper_mark_eV": -5.6}, "As 4p": {"electrons_per_atom": 1.2, "centre_eV": -4.74, "lower_mark_eV": -7.0, "upper_mark_eV": -2.4}, "O 2p": {"electrons_per_atom": 5.0, "centre_eV": -2.45, "lower_mark_eV": -6.5, "upper_mark_eV": -0.6}}, "shares_within_0.3_eV_of_the_valence_band_top_percent": {"O 2p": 98, "the rest": 1}, "shares_within_0.3_eV_of_the_conduction_band_bottom_percent": {"O 2p": 23, "As 4s": 19, "Ge 4s": 16, "As 4p": 1, "the rest": 40}, "shares_of_the_highest_filled_state_percent": {"O 2p": 99, "the rest": 1}, "shares_of_the_lowest_empty_state_percent": {"O 2p": 21, "As 4s": 18, "Ge 4s": 15, "As 4p": 1, "the rest": 45}}, "ground_state": {"method": "r²SCAN", "program": "our DFT code", "energy_above_hull_meV_per_atom": 28, "magnetic_order": "none"}, "notes_on_the_results": {"notes": ["The rest of the states lies in shells that aren't named, such as most elements' outer s, or in no orbital, as between the atoms. At the conduction-band bottom it is so large that the named shells are a poor description. Most metals' empty p shells aren't projected on, so their neighbours' counts and shares take in part of that weight."]}, "run_times": {"this_property": ["Our DFT code, r²SCAN single point with density of states, 2 runs (12 atoms, 144 k-points, 1,352-point k-mesh for the density of states): 19 to 22 s each on 16 vCPUs (AMD EPYC).", "Of these, the runs added for the analysis of the shells (methods run: r²SCAN) used 5.1 vCPU-minutes.", "Of these, the runs added for the analysis of the band edges (methods run: r²SCAN) used 5.9 vCPU-minutes.", "A calculation may also rest on runs that weren't added for it."]}}